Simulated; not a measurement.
{"formula": "CaSe", "space_group": "Fm-3m", "property": "relaxed structure and ground state", "method": {"name": "OFR2", "program": "VASP 6.6.1", "in_general": "The crystal is relaxed with density functional theory in VASP, a plane-wave PAW code, using OFR2, a meta-GGA functional that takes the density's Laplacian in place of the orbitals' kinetic energy, with spin. DFT starts from a learned potential's guess (PET-MAD or PET-OMat) where that lies near the starting structure, and from the starting structure too where the guess goes far. A few collinear magnetic orders are tried wherever a moment survives, and the relaxation keeps the starting symmetry unless such an order lowers it. All this is at 0 K, for perfectly ordered crystals, without zero-point energy, spin–orbit coupling, a Hubbard U or long-range dispersion forces. VASP gives the energies, forces and stresses, and our own optimiser moves the atoms and the cell, with the stress corrected for the finite cutoff. In our tests 14 of 17 magnets with up to four atoms gave a result, for 4 to 38 core-hours each, and most larger ones hadn't after three hours on 16 CPUs. Its stress missed its energy's slope by enough to move the volumes of elemental H, Mn and Fe by 4 to 5%, and its forces on Zr were noisy by up to 0.08 eV/Å. Two elements that it doesn't take here converged in it to energies that seem too low by over 0.1 eV per atom, and a compound could do the same.", "caveats": ["In our tests this functional took one or more elements, which it isn't run on, to energies that seem too low by over 0.1 eV per atom. A compound could do the same."]}, "values": {"volume_Å3_per_atom": 25.23, "density_g_per_cm3": 3.92, "formation_energy_eV_per_atom": -2.146, "band_gap_eV": 2.22, "least_direct_gap_eV": 3.16, "magnetic_order": "none"}, "structure": {"cell": {"a": 5.866}, "sites": [["Ca", "4a", 0, 0, 0], ["Se", "4b", 0.5, 0.5, 0.5]], "relaxed_in": "OFR2", "starting_structure": "a measured one from the Crystallography Open Database", "before_relaxation": {"space_group": "Fm-3m", "cell": {"a": 5.91}, "sites": [["Ca", "4a", 0, 0, 0], ["Se", "4b", 0.5, 0.5, 0.5]]}}, "measured": ["Measured at an unlisted temperature: a = 5.910 Å (Wyckoff, Crystal Structures, volume 1, 1963; COD 9008607). That cell is probably in the old kX units, and so may be 0.2% too short. The relaxed volume is 2.2% smaller."], "notes_on_the_results": {"notes": ["Relaxed CaSe: space group Fm-3m, 2 atoms in the primitive cell, 25.23 Å³ per atom, 3.92 g/cm³", "Neighbours: Ca has 6 Se at 2.93 Å [CaSe₆ octahedron]. Se has 6 Ca at 2.93 Å.", "Formation energy: −2.146 eV per atom, from fcc Ca (space group Fm-3m) and trigonal Se (space group P3_121).", "Magnetism: no moments survive from a start with parallel spins.", "Band gap (OFR2): 2.22 eV, indirect, from Γ to X. The least direct gap is 3.16 eV, at X."]}, "run_times": {"this_calculation": ["The learned potential PET-MAD, first guess at the structure, which DFT may not use (2 atoms): 12 s on 4 vCPUs (Intel Xeon).", "VASP, OFR2 single point, 2 runs (2 atoms): 19 s (5×5×5 k-mesh, spin-polarised, light settings) and 28 s (7×7×7 k-mesh) on 4 vCPUs (AMD EPYC).", "The learned potential PET-OMat, finite-difference Hessian to precondition DFT's relaxation (2 atoms): 8 s on 4 vCPUs (AMD EPYC).", "VASP, OFR2 relaxation (2 atoms, 5×5×5 k-mesh, 3 steps): 1.9 min on 4 vCPUs (AMD EPYC).", "VASP, OFR2 single point with band energies (2 atoms, 6×6×6 k-mesh, bands at 52 k-points): 53 s on 4 vCPUs (AMD EPYC).", "Together these used 15 vCPU-minutes."]}}